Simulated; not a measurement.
{"formula": "BaCo3(P2O7)2", "space_group": "P2_1/c", "property": "altermagnetism and spin splitting", "method": {"name": "r²SCAN+U (U = 2.3 eV on Co)", "program": "dft", "known_error": "Its classing of a given order agreed with a second analysis for all 137 antiferromagnets in our tests, and r²SCAN overstated the largest splitting by 40% in the one metal that we set against photoemission (Yang et al., arXiv:2405.12575)."}, "notes": ["A mean splitting is over a k-mesh with points where symmetry allows no splitting, which in our tests made it typically 5% too low, and can hide most of a small one.", "The search can miss an order that alternates from cell to cell, which would be no altermagnet. In our tests on 166 altermagnets that such a search had put below all other sorts of order, a missed one cut that lead by over 25% in a quarter of them, and lay below the altermagnet in two.", "The remaining notes are on the crystal's structure and ground state.", "In our tests on oxides, the gap in r²SCAN with a U missed measured ones by 0.5 eV on average, and was about as often too wide as too narrow.", "r²SCAN+U can choose the wrong magnetic order, or give one to a crystal that really has none."], "structure": {"cell": {"a": 7.598, "b": 7.847, "c": 9.68, "beta": 112.83}, "sites": [["Ba", "2a", 0, 0, 0], ["Co", "2b", 0.5, 0, 0], ["Co", "4e", 0.3158, 0.123, 0.4739], ["P", "4e", 0.1103, 0.0478, 0.6991], ["P", "4e", 0.3996, 0.703, 0.1964], ["O", "4e", 0.0897, 0.5076, 0.8105], ["O", "4e", 0.1265, 0.165, 0.5812], ["O", "4e", 0.1926, 0.6358, 0.1792], ["O", "4e", 0.2343, 0.1106, 0.8586], ["O", "4e", 0.361, 0.6268, 0.6176], ["O", "4e", 0.4784, 0.5765, 0.1149], ["O", "4e", 0.49, 0.2078, 0.134]], "relaxed_in": "r²SCAN+U (U = 2.3 eV on Co)", "starting_structure": "a measured one from the Crystallography Open Database"}, "values": {"is_altermagnet": true, "largest_spin_moment_within_a_sphere_μB": 2.64, "wave_type": "d", "mean_splitting_in_the_top_1_eV_of_filled_states_eV": 0.016, "mean_splitting_in_the_bottom_1_eV_of_empty_states_eV": 0.003, "largest_splitting_in_those_filled_states_eV": 0.104, "is_clearly_below_other_sorts_of_order": true, "best_other_order_less_best_altermagnet_meV_per_magnetic_atom": 0.8}, "ground_state": {"method": "r²SCAN+U", "program": "dft", "energy_above_hull_meV_per_atom": 0, "magnetic_order": "antiferromagnetic"}, "notes_on_the_results": {"notes": ["In the calculated order, spins are parallel out to 3.27 Å, and opposed in all of the Co1–Co2 pairs at 4.83 Å and in none at 5.06 Å. An element's sites are numbered as they come in the structure. The real crystal's pattern can be another.", "It is an altermagnet, of d-wave type. No translation or inversion takes one spin's atoms to the other's, but a twofold screw rotation does. So the two spins' bands are split, with a sign that changes across two surfaces through Γ. Of the orders that were searched, the best that isn't an altermagnet lies 0.8 meV per Co higher. That compares the best order of each sort on the structure and k-points of the search's rougher runs, and so leaves out what each gains by relaxing. Some planes of its magnetic atoms lie 4.4 Å apart, and with the spins reversed in every other period across those it would be no altermagnet. With no atom moved, that order lies 0.8 meV per Co higher. The energy that is given for the best other order counts that one too.", "The splittings leave out spin–orbit coupling, and are between each band and the same band of the other spin at its k-point. The largest splitting found in the top 1 eV of the filled states is 0.10 eV, between −1.09 and −0.99 eV from the valence top, at a point near k = (0.08, 0.3, 0.25). Bands are paired in order of energy, which understates a splitting where they cross. Here k is in the reciprocal axes of the conventional cell."]}, "run_times": {"this_property": ["r²SCAN+U single point, 2 runs (spin-polarised): 27 s (44 atoms, 24 k-points) and 49 s (88 atoms, 12 k-points) on 16 vCPUs."]}}